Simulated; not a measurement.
{"formula": "K6Si2O7", "space_group": "P2_1/c", "property": "point defect", "of": {"defect": "B on Si's site"}, "method": {"name": "HSE06 supercell at one k-point, with the atoms held where r²SCAN left them after a search in PBEsol, and corrected for its size", "program": "VASP 6.6.1, with our DFT code for the band gap and the permittivities, and pydefect 0.10.1 for the correction", "known_error": "Only two deep acceptors' levels were checked, which were 0.06 and 0.13 eV deeper than measured; it binds localised holes less deeply than our study in r²SCAN, by up to 2 eV in the widest gaps."}, "notes": ["Charges from +1 to −1 were calculated, in a supercell of 60 atoms whose images lie 10.9 Å apart. There, at one mean-value k-point, away from Γ, VASP relaxed eleven defect structures with PBEsol, and then, with r²SCAN, the best at each charge that the defect held. A relaxation stops, often at its first step in the second functional, once it is predicted to gain under 4 meV more in the first or 8 meV in the second, and that gain is counted. One that runs out of steps may have up to 50 meV left. The size correction (after Kumagai and Oba) uses a static permittivity of 6.3 to 7.8 by axis.", "This B has no valence electron left to give once the defect's charge is −1, so at +1 the further holes are on the host's atoms. Only the nearest neighbours are listed, so longer bonds may be left out.", "The remaining notes are on the crystal's structure and ground state.", "The gap in r²SCAN is typically 20 to 30% too narrow, by our tests."], "caution": "Some of these results are doubtful; see the notes after them.", "structure": {"cell": {"a": 6.436, "b": 8.87, "c": 10.855, "beta": 124.88}, "sites": [["K", "4e", 0.1028, 0.2179, 0.2224], ["K", "4e", 0.2931, 0.5262, 0.0454], ["K", "4e", 0.4708, 0.149, 0.0857], ["Si", "4e", 0.174, 0.636, 0.6263], ["O", "2a", 0, 0, 0], ["O", "4e", 0.0054, 0.2147, 0.4346], ["O", "4e", 0.2391, 0.5818, 0.7878], ["O", "4e", 0.4279, 0.6589, 0.6287]], "relaxed_in": "r²SCAN", "starting_structure": "a measured one from the Crystallography Open Database"}, "values": {"host_band_gap_eV": 5.25, "stable_charges": [1, 0, -1], "transition_levels": [{"charges": "+1/0", "above_valence_band_eV": 1.11, "below_conduction_band_eV": 4.15}, {"charges": "0/-1", "above_valence_band_eV": 1.82, "below_conduction_band_eV": 3.43}]}, "ground_state": {"method": "r²SCAN", "program": "our DFT code", "energy_above_hull_meV_per_atom": 0, "magnetic_order": "none"}, "notes_on_the_results": {"notes": ["VASP then ran HSE06 on three of the defect's structures and on the perfect cell, with the atoms held. Those are the states that were stable in r²SCAN or might become so, and the hybrid hasn't tested any other charge. The valence-band top is the perfect cell's highest level, moved by r²SCAN's step from its k-point to the true top, and the gap of 5.3 eV is HSE06's by our DFT code.", "As the Fermi level rises through the gap, the defect's charge goes from +1 to 0, then −1. (+1/0) lies 1.11 eV above the valence-band top and 4.15 eV below the conduction-band bottom. (0/−1) lies 1.82 eV above the valence-band top and 3.43 eV below the conduction-band bottom.", "Counting from the valence-band top, the study from r²SCAN's energies, in the same gap, has (+1/0) unsettled at 0.12 eV; (0/−1) at 2.55 eV. That study's energy at a charge of 0 isn't plain r²SCAN's, whose self-interaction tends to spread a carrier. The trapped hole's energy is taken from its orbital, as calculated in the same structure without that carrier.", "At a charge of −1, it has 3 O at 1.40 Å, where Si had 4 O at 1.62 to 1.68 Å (of which 1 O is now 2.43 Å away), and lies 0.5 Å off the site. At a charge of 0, with one unpaired electron and 91% of the atoms' spin on two O, it has 4 O at 1.42 to 1.58 Å, where Si had 4 O at 1.62 to 1.68 Å. At a charge of +1, it has 4 O at 1.36 to 1.57 Å, where Si had 4 O at 1.62 to 1.68 Å, and lies 0.4 Å off the site, and two O have formed a bond of 1.52 Å.", "With self-interaction taken out, the study in r²SCAN traps a hole 2.55 eV from the valence-band top, at a charge of 0. Methods can differ by half an eV or more on such a carrier, even on one structure.", "In r²SCAN another spin lay about as low at a charge of +1. The hybrid wasn't run with that spin, so such a charge may be more stable than it seems here.", "In the study in r²SCAN, the last hole at a charge of +1 is bound hardly more deeply, if at all, than one that traps itself in the perfect crystal, which gains 0.83 eV with its self-interaction avoided. So it may belong or pass to the host, and that charge may not be stable. HSE06 often makes so wide a gap too narrow, by a few tenths of an eV or, in the widest, by over 2 eV, so levels may lie further from one edge or both than is given, and one just inside the true gap may be missed."]}, "run_times": {"this_property": ["Our DFT code, r²SCAN single point (30 atoms, 24 k-points): 13 s on 4 vCPUs (AMD EPYC).", "Our DFT code, HSE06 single point (30 atoms, 12 k-points): 91 s on 16 vCPUs (AMD EPYC).", "Our DFT code, r²SCAN single point with band energies (30 atoms, 40 k-points, bands at 4 k-points): 10 s on 16 vCPUs (AMD EPYC).", "Our DFT code, r²SCAN DFPT Γ-point phonons, permittivity and Born charges with their ground state (30 atoms, 24 k-points, further k-points of its own for the field's response): 84 s on 16 vCPUs (AMD EPYC).", "pydefect, finite-size charge corrections, 22 runs: 2 to 3 s each on 4 vCPUs, summing to 46 s.", "Its runs, timed or not, include those on the perfect crystal, and the semilocal search for the defect's structures."]}}